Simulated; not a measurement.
{"title": "First ligand exchange, on Ge(100)-(2×1), with one OH and one H on each dimer, and every OH on the same side of the row: SiH₂Cl₂ binds at O–H and loses Cl as HCl", "sort": "first ligand exchange", "process": "Steps of this sort occur in a precursor's half-cycle of atomic layer deposition. These molecules and this surface are one of many combinations that were calculated for comparison, and need not be a working process.", "equation": "O–H* + SiH₂Cl₂ → O–SiH₂Cl* + HCl", "notation": "A star marks what is bound to the surface.", "surface": "Ge(100)-(2×1), with one OH and one H on each dimer, and every OH on the same side of the row", "molecules": ["SiH₂Cl₂, dichlorosilane (DCS)", "HCl, hydrogen chloride"], "series": [{"series": "on several surfaces: SiH₂Cl₂ binds at X–H and loses Cl as HCl", "what_changes": "the surface", "here": "Ge(100)-(2×1), with one OH and one H on each dimer, and every OH on the same side of the row"}, {"series": "on Ge(100)-(2×1), with one OH and one H on each dimer, and every OH on the same side of the row: SiH₂L₂ binds at O–H and loses L as HL", "what_changes": "the ligand L", "here": "Cl"}, {"series": "on Ge(100)-(2×1), with one OH and one H on each dimer, and every OH on the same side of the row: a precursor of Si binds at O–H and loses Cl as HCl", "what_changes": "the rest of the precursor", "here": "SiH₂Cl₂"}], "method": {"slab": "The slab was cut from the bulk crystal, with 7 atomic layers and an H-capped back. The lowest 2 layers and their H are held. The best arrangements from annealing with the learned potential PET-MAD-S were at most 0.01 eV lower in DFT. The cell has r²SCAN+rVV10's own lattice constants. For this record DFT relaxed all but the 32 held atoms of the slab's 84 (Ge₅₆H₂₄O₄), in a periodic cell of 11.31 by 11.31 Å at 90° (1.28 nm²) that is 27.5 Å high.", "dft": "Plane-wave PAW DFT in our DFT code, with a cutoff of 540 eV (around which the plane waves fade out), a 2×2 mesh of k-points shifted from Γ by 0.5 and 0.5 of a step, Gaussian smearing of 0.01 eV and a dipole correction. Each gas is one molecule in a box, at the same cutoff. Structures were converged on r²SCAN+rVV10's own forces, to 0.03 eV/Å unless a doubt says otherwise, by our optimiser, in which a learned potential only chooses the next point. Each energy is then a single point with a search for lower electronic states, magnetic ones included. The values in HSE06-D3(BJ), rev-vdW-DF2, RPBE and ωB97M-V are such single points on r²SCAN+rVV10's structures, and not those methods' own minima or saddles. RPBE has no dispersion term, so can put a state that dispersion binds, as it does a large adsorbed molecule, far too high.", "search": "Paths were searched with the potential PET-MAD (PET-MAD-S 1.6, learned from r²SCAN without spin), with D3(BJ) added. From 2 choices of reacting atoms it relaxed 224 poses with the bonds half made, tried to climb from 32 of them to saddles, and drove the bonds from 20 other starts, and found 40 paths, repeats included. A second learned potential made 182 further searches for saddles and relaxed 200 poses of the adsorbed gas. The path that is given began as the second potential's proposal. 9 of the lowest paths were then tried in DFT. Each saddle has a negative curvature in DFT, and was followed down on both sides. A lower path, or another reaction altogether, may exist. Any barrier between the gas and the path's start wasn't searched for in DFT.", "clusters": "A value “on a cluster” is the slab's in ωB97M-V, plus the named method's less ωB97M-V's on H6Cl2GeOSi, which is cut from each structure around the reacting atoms, with H on its 3 cut bonds. A gas is its own cluster. Those runs are our DFT code's, all-electron and scalar-relativistic, with the functionals in x2c-TZVPPall with added diffuse functions, and with no counterpoise correction. CCSD(T) is on restricted Hartree–Fock orbitals, with a frozen core and frozen natural orbitals, in x2c-TZVPPall, and MP2 adds the step to x2c-QZVPPall with diffuse functions, without extrapolating. Whatever the cluster leaves out, such as most of a molecule's binding by dispersion, stays the hybrid's. As a test of the cut, the change from r²SCAN+rVV10 to ωB97M-V in the barrier differs by 0.02 eV between cluster and slab, or 11% of that value.", "zero_point_terms": "They are harmonic, from the vibrations of 8 atoms at and around the reacting bonds, with all the others held. Each is for r²SCAN+rVV10's own states, and needn't suit a method whose value is between others.", "warnings": "The optimiser's points go through the program's interface for dynamics, which can warn of a trajectory's energy whenever the search jumps to an unrelated structure. A real change of electronic state at a given structure shows against its single point, and is then listed as a doubt."}, "known_errors": ["This sort of step missed our check against measurements. Against 4 measured apparent activation energies, of silanes with silica's OH and of water with Al–CH₃, with zero-point terms added, r²SCAN+rVV10 was off by 0.27 eV on average (31% of their mean size), and too low in 2. On the same structures the error was 0.26 eV (30%) in HSE06-D3(BJ), 0.28 eV (33%) in rev-vdW-DF2, 0.48 eV (56%) in RPBE. Of 5 differences over 0.3 eV between those cases, r²SCAN+rVV10 had the right sign in 3, and was off by 0.45 eV (55%) on average. One reference was measured in supercritical CO₂, and one is our slope through two measured rates. No barrier of a metal precursor, or on a nitride, was checked. As a rough test of energies, one molecule's ligand exchanges in r²SCAN+rVV10 released this share of a whole cycle's measured heat, which includes the film's condensation: 72% for Al₂O₃.", "In 97 random steps of this kind, searched with one potential, a second search with twice the tries found a path more than 0.1 eV lower, or one with no barrier, in 16, where barriers averaged 0.9 eV. Three slower ones hadn't ended, and neither search can find a mechanism that wasn't among its routes.", "On our structures, mostly of non-metals, VASP's single points repeated 133 of r²SCAN+rVV10's barriers to 0.008 eV on average (1% of their mean size), and 159 reaction energies to 0.012 eV (1%). A finer k-mesh moved such values by under 0.01 eV on average (under 1%), and by 0.17 eV at most.", "Energies are electronic ones, extrapolated to no smearing, with no zero-point, thermal or entropy terms and no spin–orbit coupling. They hold for this slab and coverage, and the slab's size wasn't varied for this case."], "reacting_bonds": {"site_and_mechanism": "at an OH bonded to one Ge, with that group's own hydrogen", "bonds_to_form": ["H82–Cl88", "Si85–O81"], "bonds_to_break": ["O81–H82", "Si85–Cl88"]}, "outcome": "Two saddles were found on the path. The path's largest rise is from the path's end to the products apart.", "values": [{"quantity": "barrier", "definition": "The energy of saddle 2 less that of intermediate 1. It's the path's largest rise from a minimum to a later saddle. In RPBE, another of the path's saddles or minima gives a larger value, which is the one given.", "eV": {"r²SCAN+rVV10": 0.23, "CCSD(T) on a cluster": 0.19, "HSE06-D3(BJ)": 0.23, "rev-vdW-DF2": 0.24, "RPBE": 0.46, "ωB97M-V": 0.2}, "agreement": "The slab's 4 methods with dispersion span 0.04 eV, or 17% of r²SCAN+rVV10's value.", "zero_point_term_to_add_eV": {"r²SCAN+rVV10": -0.01}}, {"quantity": "saddle's energy from the gas", "definition": "The energy of saddle 1 less that of the reactants apart. It's negative where the saddle lies below the gas's level. In RPBE, another of the path's saddles or minima gives a larger value, which is the one given.", "eV": {"r²SCAN+rVV10": -0.32, "CCSD(T) on a cluster": -0.29, "HSE06-D3(BJ)": -0.37, "rev-vdW-DF2": -0.27, "RPBE": 0.71, "ωB97M-V": -0.36}, "agreement": "The slab's 4 methods with dispersion agree on the sign, and span 0.10 eV, or 31% of r²SCAN+rVV10's value. RPBE, without dispersion, has the opposite sign to r²SCAN+rVV10.", "zero_point_term_to_add_eV": {"r²SCAN+rVV10": 0.04}}, {"quantity": "reverse barrier", "definition": "The energy of saddle 1 less that of the path's end. It's the largest such rise on the way back from the path's end. In RPBE, another of the path's saddles or minima gives a larger value, which is the one given.", "eV": {"r²SCAN+rVV10": 0.48, "CCSD(T) on a cluster": 0.54, "HSE06-D3(BJ)": 0.46, "rev-vdW-DF2": 0.46, "RPBE": 0.42, "ωB97M-V": 0.45}, "agreement": "The slab's 4 methods with dispersion span 0.03 eV, or 6% of r²SCAN+rVV10's value.", "zero_point_term_to_add_eV": {"r²SCAN+rVV10": 0.08}}, {"quantity": "largest rise", "definition": "Each method's own largest rise from one state to a later one, between the reactants and the products, among the states that it calculated. In r²SCAN+rVV10 it's from the path's end to the products apart.", "eV": {"r²SCAN+rVV10": 0.47, "CCSD(T) on a cluster": 0.43, "HSE06-D3(BJ)": 0.47, "rev-vdW-DF2": 0.42, "RPBE": 0.71, "ωB97M-V": 0.44}, "agreement": "The slab's 4 methods with dispersion span 0.05 eV, or 11% of r²SCAN+rVV10's value.", "zero_point_term_to_add_eV": {"r²SCAN+rVV10": -0.05}}, {"quantity": "adsorption energy", "definition": "The energy of intermediate 1 less that of the reactants apart. It's negative where the gas binds. In that state O81–Si85 formed already, though none of the step's bonds has parted. Only places near the reacting sites were searched. In that state Si85–Cl89 is already 25% longer than in the gas, so the molecule is partly split, and a whole one may bind far less.", "eV": {"r²SCAN+rVV10": -0.65, "CCSD(T) on a cluster": -0.54, "HSE06-D3(BJ)": -0.7, "rev-vdW-DF2": -0.64, "RPBE": 0.39, "ωB97M-V": -0.67}, "agreement": "The slab's 4 methods with dispersion agree on the sign, and span 0.06 eV, or 9% of r²SCAN+rVV10's value. RPBE, without dispersion, has the opposite sign to r²SCAN+rVV10.", "zero_point_term_to_add_eV": {"r²SCAN+rVV10": 0.04}}, {"quantity": "reaction energy", "definition": "The energy of the products apart less that of the reactants apart. It's negative where the step releases energy. The surface after was relaxed from this path's end, and may not be in its lowest form.", "eV": {"r²SCAN+rVV10": -0.33, "CCSD(T) on a cluster": -0.4, "HSE06-D3(BJ)": -0.36, "rev-vdW-DF2": -0.3, "RPBE": 0.17, "ωB97M-V": -0.37}, "agreement": "The slab's 4 methods with dispersion agree on the sign, and span 0.07 eV, or 21% of r²SCAN+rVV10's value. RPBE, without dispersion, has the opposite sign to r²SCAN+rVV10.", "zero_point_term_to_add_eV": {"r²SCAN+rVV10": -0.09}}, {"quantity": "reaction energy to the lowest product found", "definition": "The same equation's energy, to the lowest product of a separate search over sites and conformers, which a learned potential proposed and DFT relaxed. No path to that product was calculated. This case's series take this value. Its route or site, before it relaxed: at an OH bonded to one Ge, with that group's own hydrogen. In it O81 is bonded to Si85 and Ge55; Si85 is bonded to H87, H86, O81 and Cl88.", "eV": {"r²SCAN+rVV10": -0.43, "HSE06-D3(BJ)": -0.52, "rev-vdW-DF2": -0.39, "RPBE": 0.17, "ωB97M-V": -0.53}, "agreement": "The slab's 4 methods with dispersion agree on the sign, and span 0.14 eV, or 33% of r²SCAN+rVV10's value. RPBE, without dispersion, has the opposite sign to r²SCAN+rVV10."}, {"quantity": "reaction energy before anything leaves", "definition": "The energy of the path's end less that of the reactants apart.", "eV": {"r²SCAN+rVV10": -0.8, "CCSD(T) on a cluster": -0.83, "HSE06-D3(BJ)": -0.83, "rev-vdW-DF2": -0.73, "RPBE": 0.29, "ωB97M-V": -0.8}, "agreement": "The slab's 4 methods with dispersion agree on the sign, and span 0.10 eV, or 12% of r²SCAN+rVV10's value. RPBE, without dispersion, has the opposite sign to r²SCAN+rVV10.", "zero_point_term_to_add_eV": {"r²SCAN+rVV10": -0.04}}, {"quantity": "desorption energy of what leaves", "definition": "The energy of the products apart less that of the path's end. It includes the surface's relaxation afterwards, and no barrier to it was searched for.", "eV": {"r²SCAN+rVV10": 0.47, "CCSD(T) on a cluster": 0.43, "HSE06-D3(BJ)": 0.47, "rev-vdW-DF2": 0.42, "RPBE": -0.12, "ωB97M-V": 0.44}, "agreement": "The slab's 4 methods with dispersion agree on the sign, and span 0.05 eV, or 11% of r²SCAN+rVV10's value. RPBE, without dispersion, has the opposite sign to r²SCAN+rVV10.", "zero_point_term_to_add_eV": {"r²SCAN+rVV10": -0.05}}], "rate_constants": {"about": "log₁₀ of rates in s⁻¹ over one saddle at one site, by harmonic transition-state theory. Each takes its method's energies, and r²SCAN+rVV10's quantum vibrations of the atoms that the zero-point terms cover, with those under 50 cm⁻¹ raised to that. The spread is that of the methods with dispersion. It isn't the whole error, since tunnelling, other paths, anharmonic motion and the other atoms' entropy are left out. None is given where a barrier is too low for the theory, or from a molecule that the method binds by under 3kT. They haven't been checked against measurements, and aren't rates of growth or etching.", "tables": [{"of": "From the gas over saddle 1. It's for a free site and an ideal gas at 1 Torr, and holds while adsorbed molecules mostly desorb again. None is given where they would mostly fill the site. In RPBE another saddle or minimum gives a larger rise, so there the step is probably slower.", "rates": [{"celsius": 100, "log10_per_second": {"r²SCAN+rVV10": 3.8, "CCSD(T) on a cluster": 3.5, "HSE06-D3(BJ)": 4.5, "rev-vdW-DF2": 3.2, "RPBE": -8.1, "ωB97M-V": 4.3}, "spread_in_decades": 1.3}, {"celsius": 200, "log10_per_second": {"r²SCAN+rVV10": 3.1, "CCSD(T) on a cluster": 2.8, "HSE06-D3(BJ)": 3.7, "rev-vdW-DF2": 2.6, "RPBE": -6.3, "ωB97M-V": 3.5}, "spread_in_decades": 1.1}, {"celsius": 300, "log10_per_second": {"r²SCAN+rVV10": 2.7, "CCSD(T) on a cluster": 2.5, "HSE06-D3(BJ)": 3.1, "rev-vdW-DF2": 2.3, "RPBE": -5.1, "ωB97M-V": 3.0}, "spread_in_decades": 0.8}, {"celsius": 400, "log10_per_second": {"r²SCAN+rVV10": 2.4, "CCSD(T) on a cluster": 2.2, "HSE06-D3(BJ)": 2.8, "rev-vdW-DF2": 2.1, "RPBE": -4.2, "ωB97M-V": 2.7}, "spread_in_decades": 0.7}]}, {"of": "From intermediate 1 over saddle 2. The molecule can desorb instead, so this doesn't rank gases by how readily they react. In RPBE another saddle or minimum gives a larger rise, so there the step is probably slower. Another stretch of the step rises by more than this barrier, so the whole step can be slower.", "rates": [{"celsius": 100, "log10_per_second": {"r²SCAN+rVV10": 9.6, "CCSD(T) on a cluster": 10.1, "HSE06-D3(BJ)": 9.5, "rev-vdW-DF2": 9.4, "RPBE": null, "ωB97M-V": 9.9}, "spread_in_decades": 0.7}, {"celsius": 200, "log10_per_second": {"r²SCAN+rVV10": 10.2, "CCSD(T) on a cluster": 10.6, "HSE06-D3(BJ)": 10.2, "rev-vdW-DF2": 10.1, "RPBE": null, "ωB97M-V": 10.5}, "spread_in_decades": 0.5}, {"celsius": 300, "log10_per_second": {"r²SCAN+rVV10": 10.7, "CCSD(T) on a cluster": 11.0, "HSE06-D3(BJ)": 10.6, "rev-vdW-DF2": 10.5, "RPBE": null, "ωB97M-V": 10.9}, "spread_in_decades": 0.5}, {"celsius": 400, "log10_per_second": {"r²SCAN+rVV10": 11.0, "CCSD(T) on a cluster": 11.3, "HSE06-D3(BJ)": 11.0, "rev-vdW-DF2": 10.9, "RPBE": null, "ωB97M-V": 11.2}, "spread_in_decades": 0.4}]}, {"of": "Backwards from the path's end over saddle 1. The molecule can desorb instead, so this doesn't rank gases by how readily they react. In RPBE another saddle or minimum gives a larger rise, so there the step is probably slower.", "rates": [{"celsius": 100, "log10_per_second": {"r²SCAN+rVV10": 4.6, "CCSD(T) on a cluster": 3.8, "HSE06-D3(BJ)": 4.9, "rev-vdW-DF2": 5.0, "RPBE": null, "ωB97M-V": 5.1}, "spread_in_decades": 1.3}, {"celsius": 200, "log10_per_second": {"r²SCAN+rVV10": 6.3, "CCSD(T) on a cluster": 5.6, "HSE06-D3(BJ)": 6.4, "rev-vdW-DF2": 6.5, "RPBE": null, "ωB97M-V": 6.6}, "spread_in_decades": 1.0}, {"celsius": 300, "log10_per_second": {"r²SCAN+rVV10": 7.3, "CCSD(T) on a cluster": 6.8, "HSE06-D3(BJ)": 7.5, "rev-vdW-DF2": 7.5, "RPBE": null, "ωB97M-V": 7.6}, "spread_in_decades": 0.8}, {"celsius": 400, "log10_per_second": {"r²SCAN+rVV10": 8.0, "CCSD(T) on a cluster": 7.6, "HSE06-D3(BJ)": 8.2, "rev-vdW-DF2": 8.2, "RPBE": null, "ωB97M-V": 8.3}, "spread_in_decades": 0.7}]}]}, "states": {"about": "All of these are r²SCAN+rVV10's, unless a key names another method. An atom's number is its place in the cell, and a bonded neighbour is any atom within about 1.3 times the sum of the covalent radii, which at a saddle can be a mere contact. Energies count from the surface before the step, with any arriving gas far away. An imaginary wavenumber is from DFT's curvature along a direction that the optimiser's model gave, so its size is a lower limit. Stiff vibrations are the harmonic ones above 1300 cm⁻¹, of the atoms around the reacting bonds alone. Bader's charges are left out where their basins were doubtful, and on a slab with covalent bonds between like atoms, where their signs can mislead. Löwdin's are on another scale, and are too positive by the electrons that their orbitals miss, as their mean shows. A slab's gap and edges are those of the whole thin slab at its k-points, surface states and underside included, so they aren't the material's own. Those points omit Γ, so they can overstate even the slab's gap, and serve only to compare states. Where a molecule has no bound empty level, its LUMO is a state of its box. The dipole is the whole cell's, and is positive where its positive end is on top.", "in_order": [{"state": "the surface before the step", "is": "a minimum", "lengths_Å": {"O81–H82": 0.96}, "stiff_vibrations_per_cm": [3786], "bonded_neighbours_Å": {"O81": "H82 0.96, Ge55 1.80", "H82": "O81 0.96"}, "loewdin_charges_e": {"O81": -0.72, "H82": 0.42, "mean of all atoms": 0.03}, "gap_eV": {"r²SCAN+rVV10": 1.4, "HSE06-D3(BJ)": 1.8}, "band_edges_from_the_vacuum_eV": {"r²SCAN+rVV10": {"highest_filled": -5.07, "lowest_empty": -3.67}, "HSE06-D3(BJ)": {"highest_filled": -5.31, "lowest_empty": -3.5}}, "dipole_e_Å": -0.13}, {"state": "the arriving gas", "is": "a molecule of SiH₂Cl₂", "lengths_Å": {"Si85–Cl88": 2.04}, "stiff_vibrations_per_cm": [2266, 2280], "bonded_neighbours_Å": {"Si85": "H86 1.47, H87 1.47, Cl88 2.04, Cl89 2.04", "Cl88": "Si85 2.04"}, "loewdin_charges_e": {"Si85": 0.97, "Cl88": -0.24, "mean of all atoms": 0.07}, "homo_lumo_gap_eV": {"r²SCAN+rVV10": 7.38, "HSE06-D3(BJ)": 8.02}}, {"state": "the path's start", "is": "a minimum", "energy_eV": -0.41, "lengths_Å": {"H82–Cl88": 3.42, "Si85–O81": 3.05, "O81–H82": 0.97, "Si85–Cl88": 2.04}, "stiff_vibrations_per_cm": [2261, 2273, 3697], "bonded_neighbours_Å": {"O81": "H82 0.97, Ge55 1.80", "H82": "O81 0.97", "Si85": "H87 1.47, H86 1.47, Cl88 2.04, Cl89 2.06", "Cl88": "Si85 2.04"}, "loewdin_charges_e": {"O81": -0.72, "H82": 0.41, "Si85": 0.95, "Cl88": -0.23, "mean of all atoms": 0.03}, "gap_eV": {"r²SCAN+rVV10": 1.39, "HSE06-D3(BJ)": 1.79}, "dipole_e_Å": -0.26}, {"state": "saddle 1", "is": "a saddle", "energy_eV": -0.32, "lengths_Å": {"H82–Cl88": 2.71, "Si85–O81": 2.2, "O81–H82": 0.98, "Si85–Cl88": 2.07}, "angles_deg": {"O81–H82–Cl88": 85, "Si85–Cl88–H82": 71, "H82–O81–Si85": 121, "Cl88–Si85–O81": 82}, "imaginary_wavenumber_per_cm": 67, "stiff_vibrations_per_cm": [2181, 2200, 3565], "bonded_neighbours_Å": {"O81": "H82 0.98, Ge55 1.83, Si85 2.20", "H82": "O81 0.98", "Si85": "H87 1.48, H86 1.49, Cl88 2.07, Cl89 2.11, O81 2.20", "Cl88": "Si85 2.07"}, "loewdin_charges_e": {"O81": -0.69, "H82": 0.41, "Si85": 0.95, "Cl88": -0.25, "mean of all atoms": 0.03}, "gap_eV": {"r²SCAN+rVV10": 1.4, "HSE06-D3(BJ)": 1.8}, "dipole_e_Å": -0.45}, {"state": "intermediate 1", "is": "a minimum", "energy_eV": -0.65, "lengths_Å": {"H82–Cl88": 2.71, "Si85–O81": 1.72, "O81–H82": 1.02, "Si85–Cl88": 2.13}, "stiff_vibrations_per_cm": [1371, 2262, 2316, 2714], "bonded_neighbours_Å": {"O81": "H82 1.02, Si85 1.72, Ge55 1.97", "H82": "O81 1.02", "Si85": "H86 1.46, H87 1.47, O81 1.72, Cl88 2.13, Cl89 2.54", "Cl88": "Si85 2.13"}, "loewdin_charges_e": {"O81": -0.66, "H82": 0.4, "Si85": 1.06, "Cl88": -0.34, "mean of all atoms": 0.03}, "gap_eV": {"r²SCAN+rVV10": 1.43, "HSE06-D3(BJ)": 1.83}, "dipole_e_Å": -0.46}, {"state": "saddle 2", "is": "a saddle", "energy_eV": -0.42, "lengths_Å": {"H82–Cl88": 2.1, "Si85–O81": 1.71, "O81–H82": 1.0, "Si85–Cl88": 2.75}, "angles_deg": {"O81–H82–Cl88": 126, "Si85–Cl88–H82": 51, "H82–O81–Si85": 103, "Cl88–Si85–O81": 74}, "imaginary_wavenumber_per_cm": 149, "stiff_vibrations_per_cm": [2279, 2341, 3196], "bonded_neighbours_Å": {"O81": "H82 1.00, Si85 1.71, Ge55 2.02", "H82": "O81 1.00", "Si85": "H86 1.46, H87 1.47, O81 1.71, Cl89 2.11", "Cl88": "none"}, "loewdin_charges_e": {"O81": -0.64, "H82": 0.4, "Si85": 1.08, "Cl88": -0.55, "mean of all atoms": 0.03}, "gap_eV": {"r²SCAN+rVV10": 1.39, "HSE06-D3(BJ)": 1.79}, "dipole_e_Å": -0.45}, {"state": "the path's end", "is": "a minimum", "energy_eV": -0.8, "lengths_Å": {"H82–Cl88": 1.34, "Si85–O81": 1.63, "O81–H82": 1.61, "Si85–Cl88": 3.79}, "stiff_vibrations_per_cm": [2123, 2241, 2281], "bonded_neighbours_Å": {"O81": "Si85 1.63, Ge55 1.86", "H82": "Cl88 1.34", "Si85": "H86 1.47, H87 1.48, O81 1.63, Cl89 2.07", "Cl88": "H82 1.34"}, "loewdin_charges_e": {"O81": -0.75, "H82": 0.26, "Si85": 1.12, "Cl88": -0.24, "mean of all atoms": 0.03}, "gap_eV": {"r²SCAN+rVV10": 1.39, "HSE06-D3(BJ)": 1.79}, "dipole_e_Å": -0.28}, {"state": "the surface after the step", "is": "a minimum", "lengths_Å": {"Si85–O81": 1.61}, "stiff_vibrations_per_cm": [2222, 2274], "bonded_neighbours_Å": {"O81": "Si85 1.61, Ge55 1.82", "Si85": "H86 1.47, H87 1.48, O81 1.61, Cl89 2.08"}, "loewdin_charges_e": {"O81": -0.77, "Si85": 1.13, "mean of all atoms": 0.03}, "gap_eV": {"r²SCAN+rVV10": 1.39, "HSE06-D3(BJ)": 1.79}, "band_edges_from_the_vacuum_eV": {"r²SCAN+rVV10": {"highest_filled": -5.26, "lowest_empty": -3.87}, "HSE06-D3(BJ)": {"highest_filled": -5.49, "lowest_empty": -3.7}}, "dipole_e_Å": -0.28}, {"state": "the leaving gas", "is": "a molecule of HCl", "lengths_Å": {"H82–Cl88": 1.28}, "stiff_vibrations_per_cm": [2972], "bonded_neighbours_Å": {"H82": "Cl88 1.28", "Cl88": "H82 1.28"}, "loewdin_charges_e": {"H82": 0.28, "Cl88": -0.19, "mean of all atoms": 0.05}, "homo_lumo_gap_eV": {"r²SCAN+rVV10": 7.77, "HSE06-D3(BJ)": 8.29}}]}, "structures": {"about": "Positions in Å of the reacting groups and the atoms that hold them, with the vacuum along +z. The slab is periodic in its plane, so two bonded atoms may be printed a cell apart. The minima and saddles are r²SCAN+rVV10's.", "the path's start": "Ge55 0.48 -0.59 15.25; O81 -0.17 -0.23 16.89; H82 -0.90 -0.84 17.10; Si85 0.37 2.41 18.31; H86 0.71 3.74 18.84; H87 0.27 2.41 16.84; Cl88 -1.40 1.85 19.15; Cl89 1.87 1.14 18.93", "saddle 1": "Ge55 0.48 -0.61 15.18; O81 -0.27 -0.31 16.82; H82 -1.01 -0.90 17.02; Si85 0.14 1.47 18.07; H86 0.46 2.63 18.93; H87 -0.12 2.07 16.74; Cl88 -1.46 0.72 19.15; Cl89 2.02 0.54 18.22", "saddle 2": "Ge55 0.61 -0.67 15.09; O81 -0.07 -0.64 16.98; H82 -1.00 -0.98 16.91; Si85 -0.26 0.81 17.88; H86 -0.96 0.63 19.15; H87 -0.46 2.01 17.06; Cl88 -2.76 0.17 16.93; Cl89 1.76 0.96 18.46", "the path's end": "Ge55 0.55 -0.58 15.19; O81 -0.04 -0.17 16.91; H82 -1.64 -0.18 17.05; Si85 0.61 0.86 17.99; H86 -0.14 0.74 19.26; H87 0.66 2.24 17.47; Cl88 -2.97 -0.06 17.16; Cl89 2.57 0.32 18.36"}, "run_times": ["search for the step's paths with the learned potential PET-MAD and D3(BJ) (89 atoms): 2,392 s on 16 vCPUs (Intel Xeon).", "first guesses at the step's saddles with the learned potential PET-MAD and D3(BJ) (89 atoms): 247 s on 16 vCPUs (AMD EPYC).", "searches for saddles and their ends with a learned potential, and not DFT, 3 runs (89 atoms): 38 to 173 s each on one shared H100.", "turning groups about their bonds, with no energies: 2 s on 4 vCPUs (AMD EPYC).", "relaxations with a learned potential, and not DFT, 2 runs (87 to 89 atoms): 10 to 27 s each on one shared H100.", "checks of the proposed structures with the learned potential PET-MAD and D3(BJ), 2 runs (89 atoms): 41 to 343 s each on 8 vCPUs (AMD EPYC).", "r²SCAN+rVV10 relaxation in our DFT code, with the learned potential PET-MAD choosing the steps, 10 runs (84 to 89 atoms): 64 to 206 s each on 16 vCPUs (AMD EPYC, Intel Xeon).", "r²SCAN+rVV10 single point in our DFT code, with a search for lower electronic states, 15 runs (84 to 89 atoms): 119 to 492 s each on 16 vCPUs (AMD EPYC, Intel Xeon).", "r²SCAN+rVV10 relaxation of a molecule in our DFT code, with the learned potential PET-MAD choosing the steps, 2 runs (2 to 5 atoms): 17 to 20 s each on 8 vCPUs (AMD EPYC).", "r²SCAN+rVV10 single point of a molecule in our DFT code, with a search for lower electronic states, 2 runs (2 to 5 atoms): 22 to 23 s each on 8 vCPUs (AMD EPYC).", "r²SCAN+rVV10 search for saddles and their ends in our DFT code, with the learned potential PET-MAD choosing the steps, 2 runs (89 atoms): 1,261 to 1,343 s each on 16 vCPUs (AMD EPYC, Intel Xeon).", "search for the lowest product with the learned potential PET-MAD and D3(BJ) (89 atoms): 396 s on 16 vCPUs (AMD EPYC).", "rev-vdW-DF2 single point in our DFT code, with a search for lower electronic states, 2 runs (84 to 87 atoms): 155 to 250 s each on 16 vCPUs (AMD EPYC, Intel Xeon).", "RPBE single point in our DFT code, with a search for lower electronic states, 2 runs (84 to 87 atoms): 106 to 184 s each on 16 vCPUs (AMD EPYC).", "HSE06-D3(BJ) single point in our DFT code, with a search for lower electronic states (87 atoms): 26 s on one H100.", "ωB97M-V single point in our DFT code, with a search for lower electronic states (87 atoms): 60 s on one H100.", "rev-vdW-DF2 single point of a molecule in our DFT code, with a search for lower electronic states, 2 runs (2 to 5 atoms): 14 to 17 s each on 8 vCPUs (AMD EPYC).", "RPBE single point of a molecule in our DFT code, with a search for lower electronic states, 2 runs (2 to 5 atoms): 8 to 10 s each on 8 vCPUs (AMD EPYC).", "HSE06-D3(BJ) single point of a molecule in our DFT code, with a search for lower electronic states, 2 runs (2 to 5 atoms): 19 to 29 s each on 8 vCPUs (AMD EPYC).", "ωB97M-V single point of a molecule in our DFT code, with a search for lower electronic states, 2 runs (2 to 5 atoms): 46 to 50 s each on 8 vCPUs (AMD EPYC).", "HSE06-D3(BJ) single point in our DFT code, with a search for lower electronic states (84 atoms): 28 s on one H200.", "ωB97M-V single point in our DFT code, with a search for lower electronic states (84 atoms): 53 s on one H200.", "rev-vdW-DF2 single points on 6 structures in our DFT code, with a search for lower electronic states (89 atoms): 659 s on 16 vCPUs (Intel Xeon).", "RPBE single points on 6 structures in our DFT code, with a search for lower electronic states (89 atoms): 916 s on 16 vCPUs (Intel Xeon).", "HSE06-D3(BJ) single points on 6 structures in our DFT code, with a search for lower electronic states (89 atoms): 174 s on one H100.", "ωB97M-V single points on 6 structures in our DFT code, with a search for lower electronic states (89 atoms): 358 s on one H100.", "r²SCAN+rVV10 force constants by finite differences in our DFT code, 7 runs (84 to 89 atoms): 394 to 1,784 s each on 16 vCPUs (AMD EPYC, Intel Xeon).", "r²SCAN+rVV10 force constants by finite differences in our DFT code, 2 runs (2 to 5 atoms): 37 to 102 s each on 8 vCPUs (AMD EPYC).", "single points of a molecule or a capped cluster in HSE06-D3(BJ), ωB97M-V, r²SCAN+rVV10, in a triple-zeta basis, in our DFT code, 9 runs (2 to 11 atoms): 4 to 11 s each on 8 vCPUs (AMD EPYC, AMD EPYC 9755).", "CCSD(T) of a molecule or a capped cluster in a triple-zeta basis, with MP2 in a quadruple-zeta one, in our DFT code, 4 runs (2 to 9 atoms): 3 to 54 s each on 8 vCPUs (AMD EPYC, AMD EPYC 9755).", "CCSD(T) of a molecule or a capped cluster in a triple-zeta basis, with MP2 in a quadruple-zeta one, in our DFT code, 5 runs (11 atoms): 29 to 69 s each on 16 vCPUs (AMD EPYC, Intel Xeon)."]}